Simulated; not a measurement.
{"formula": "SrZn(SO4)2", "space_group": "R-3", "property": "orbital make-up of the electronic states", "method": {"name": "r²SCAN, with Löwdin's projections of the states", "program": "our DFT code", "known_error": "In our tests on 61 crystals, our DFT code and VASP agreed within 0.05 eV on a centre and 1 point on a share nine times in ten, but another choice of orbitals often changes a share by 10 to 60% of itself, and typically moves a centre by 0.1 eV, or by 0.3 for an early metal's d and 0.7 for a metal's p."}, "notes": ["Our DFT code projects the states on free atoms' orbitals, made orthogonal by Löwdin's method, and our own script averages over energy, so counts and shares are approximate.", "A shell's centre is the mean energy of the middle 80% of its filled states, over all its element's atoms, and its marks are the means around their 10% and 90% points. Its count includes its share of the bonds, so a formally empty shell has one too.", "What a shell has below the lowest energy that is counted, as in the 2s bands of N, O and F, is left out, so its count can be short.", "In our tests against measurement (in arXiv:1505.05245 and arXiv:2007.11150), r²SCAN put the d states of Zn and Cd 1.6 to 3.2 eV too high.", "Energies are from the valence-band top, and states are counted down to −12 eV, or −17 for Zn 3d. A shell may have gaps between its marks, so its centre is a mean and needn't be a level. Weight in a distant band can pull a mark far out, and the centre too.", "The shares of the highest filled and the lowest empty state are means over any states that are degenerate with them. Those within 0.3 eV can differ, since a flatter band nearby can outweigh that state.", "The empty d shell of Sr is projected on for the shares, and not for the counts.", "The d shell of Sr is wide enough to take in part of the neighbours' states, so its weight in the filled states can be too high.", "The remaining notes are on the crystal's structure and ground state.", "The gap in r²SCAN is typically 20 to 30% too narrow, by our tests."], "caution": "Some of these results are doubtful; see the notes after them.", "structure": {"cell": {"a": 4.786, "c": 21.275}, "sites": [["Sr", "3a", 0, 0, 0], ["Zn", "3b", 0, 0, 0.5], ["S", "6c", 0, 0, 0.2468], ["O", "6c", 0, 0, 0.3166], ["O", "18f", 0.0056, 0.2974, 0.2258]], "relaxed_in": "r²SCAN", "starting_structure": "a calculated one from the Alexandria database"}, "values": {"filled_shells": {"Zn 3d": {"electrons_per_atom": 10.0, "centre_eV": -3.64, "lower_mark_eV": -4.9, "upper_mark_eV": -1.8}, "S 3p": {"electrons_per_atom": 1.2, "centre_eV": -6.07, "lower_mark_eV": -6.9, "upper_mark_eV": -3.3}, "O 2p": {"electrons_per_atom": 5.0, "centre_eV": -2.85, "lower_mark_eV": -6.9, "upper_mark_eV": -0.4}}, "shares_within_0.3_eV_of_the_valence_band_top_percent": {"O 2p": 91, "Zn 3d": 7, "Sr 4d": 1, "the rest": 1}, "shares_within_0.3_eV_of_the_conduction_band_bottom_percent": {"O 2p": 7, "Sr 4d": 2, "the rest": 91}, "shares_of_the_highest_filled_state_percent": {"O 2p": 90, "Zn 3d": 9, "the rest": 1}, "shares_of_the_lowest_empty_state_percent": {"O 2p": 6, "Sr 4d": 2, "the rest": 93}}, "ground_state": {"method": "r²SCAN", "program": "our DFT code", "energy_above_hull_meV_per_atom": 24, "magnetic_order": "none"}, "notes_on_the_results": {"notes": ["The rest of the states lies in shells that aren't named, such as most elements' outer s, or in no orbital, as between the atoms. At the conduction-band bottom it is so large that the named shells are a poor description. Most metals' empty p shells aren't projected on, so their neighbours' counts and shares take in part of that weight."]}, "run_times": {"this_property": ["Our DFT code, r²SCAN single point with density of states, 2 runs (12 atoms, 6×6×6 k-mesh, 14×14×14 k-mesh for the density of states): 18 to 23 s each on 16 vCPUs (AMD EPYC).", "Of these, the runs added for the analysis of the shells (methods run: r²SCAN) used 6.1 vCPU-minutes.", "Of these, the runs added for the analysis of the band edges (methods run: r²SCAN) used 4.8 vCPU-minutes.", "A calculation may also rest on runs that weren't added for it."]}}